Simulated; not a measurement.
{"formula": "C9H14CdN3NaO10", "space_group": "P-1", "property": "electric field gradients and quadrupole couplings", "method": {"name": "r²SCAN+rVV10", "program": "dft", "known_error": "In our tests on 74 crystals, 83 quadrupole couplings of various elements lay typically 10% from the measured ones, and within 25% four times in five, though small ones can be far off."}, "notes": ["The gradients are for atoms at rest. Vzz is the tensor's principal value of largest size. A coupling is the size of eQVzz/h, for the isotope's tabulated quadrupole moment Q (Stone, IAEA, INDC(NDS)-0833, 2021). A site's number counts its element's sites in the structure's order.", "Our tests had no ²H, and no ¹⁴N in a molecule. Where water or a CH₃, NH₃ or NH₄ group turns, a measured coupling is an average, and can be far smaller.", "The remaining notes are on the crystal's structure and ground state.", "The gap in r²SCAN+rVV10 is typically 20 to 30% too narrow, by our tests."], "caution": "Some of these results are doubtful; see the notes after them.", "values": {"sites": {"Na": {"Vzz_1e21_V_per_m2": 0.74, "asymmetry": 0.8, "Vzz_axis": "at 85° to its shortest bond (to O)", "isotope": "23Na", "quadrupole_coupling_size_MHz": 1.85, "highest_NQR_line_MHz": 1.02}, "Cd": {"Vzz_1e21_V_per_m2": 5.9, "asymmetry": 0.97}, "C1": {"Vzz_1e21_V_per_m2": 0.89, "asymmetry": 0.74}, "C2": {"Vzz_1e21_V_per_m2": 3.65, "asymmetry": 0.41}, "C3": {"Vzz_1e21_V_per_m2": 4.13, "asymmetry": 0.38}, "C4": {"Vzz_1e21_V_per_m2": 2.2, "asymmetry": 0.67}, "C5": {"Vzz_1e21_V_per_m2": 2.49, "asymmetry": 0.8}, "C6": {"Vzz_1e21_V_per_m2": 0.69, "asymmetry": 0.81}, "C7": {"Vzz_1e21_V_per_m2": 4.14, "asymmetry": 0.38}, "C8": {"Vzz_1e21_V_per_m2": 3.93, "asymmetry": 0.43}, "C9": {"Vzz_1e21_V_per_m2": 2.5, "asymmetry": 0.82}, "O1": {"Vzz_1e21_V_per_m2": -14.1, "asymmetry": 0.44, "isotope": "17O", "quadrupole_coupling_size_MHz": 8.72, "highest_NQR_line_MHz": 2.53}, "O2": {"Vzz_1e21_V_per_m2": -13.3, "asymmetry": 0.83, "isotope": "17O", "quadrupole_coupling_size_MHz": 8.24, "highest_NQR_line_MHz": 2.24}, "O3": {"Vzz_1e21_V_per_m2": -14.1, "asymmetry": 0.5, "isotope": "17O", "quadrupole_coupling_size_MHz": 8.71, "highest_NQR_line_MHz": 2.5}, "O4": {"Vzz_1e21_V_per_m2": -10.9, "asymmetry": 0.65, "isotope": "17O", "quadrupole_coupling_size_MHz": 6.75, "highest_NQR_line_MHz": 1.89}, "O5": {"Vzz_1e21_V_per_m2": -14.3, "asymmetry": 0.84, "isotope": "17O", "quadrupole_coupling_size_MHz": 8.86, "highest_NQR_line_MHz": 2.41}, "O6": {"Vzz_1e21_V_per_m2": -12.1, "asymmetry": 0.89, "isotope": "17O", "quadrupole_coupling_size_MHz": 7.5, "highest_NQR_line_MHz": 2.02}, "O7": {"Vzz_1e21_V_per_m2": -10.1, "asymmetry": 0.85, "isotope": "17O", "quadrupole_coupling_size_MHz": 6.27, "highest_NQR_line_MHz": 1.7}, "O8": {"Vzz_1e21_V_per_m2": -10.0, "asymmetry": 0.91, "isotope": "17O", "quadrupole_coupling_size_MHz": 6.2, "highest_NQR_line_MHz": 1.66}, "O9": {"Vzz_1e21_V_per_m2": -13.7, "asymmetry": 0.47, "isotope": "17O", "quadrupole_coupling_size_MHz": 8.49, "highest_NQR_line_MHz": 2.45}, "O10": {"Vzz_1e21_V_per_m2": -10.9, "asymmetry": 0.7, "isotope": "17O", "quadrupole_coupling_size_MHz": 6.77, "highest_NQR_line_MHz": 1.88}, "N1": {"Vzz_1e21_V_per_m2": -7.97, "asymmetry": 0.07, "isotope": "14N", "quadrupole_coupling_size_MHz": 3.94, "highest_NQR_line_MHz": 3.02}, "N2": {"Vzz_1e21_V_per_m2": -7.86, "asymmetry": 0.08, "isotope": "14N", "quadrupole_coupling_size_MHz": 3.88, "highest_NQR_line_MHz": 2.99}, "N3": {"Vzz_1e21_V_per_m2": 5.63, "asymmetry": 0.03, "isotope": "14N", "quadrupole_coupling_size_MHz": 2.78, "highest_NQR_line_MHz": 2.11}, "H1": {"Vzz_1e21_V_per_m2": 2.73, "asymmetry": 0.03, "isotope": "2H", "quadrupole_coupling_size_MHz": 0.189, "highest_NQR_line_MHz": 0.143}, "H2": {"Vzz_1e21_V_per_m2": 2.78, "asymmetry": 0.08, "isotope": "2H", "quadrupole_coupling_size_MHz": 0.192, "highest_NQR_line_MHz": 0.148}, "H3": {"Vzz_1e21_V_per_m2": 2.76, "asymmetry": 0.04, "isotope": "2H", "quadrupole_coupling_size_MHz": 0.19, "highest_NQR_line_MHz": 0.145}, "H4": {"Vzz_1e21_V_per_m2": 2.75, "asymmetry": 0.08, "isotope": "2H", "quadrupole_coupling_size_MHz": 0.19, "highest_NQR_line_MHz": 0.146}, "H5": {"Vzz_1e21_V_per_m2": 3.72, "asymmetry": 0.11, "isotope": "2H", "quadrupole_coupling_size_MHz": 0.257, "highest_NQR_line_MHz": 0.2}, "H6": {"Vzz_1e21_V_per_m2": 3.81, "asymmetry": 0.12, "isotope": "2H", "quadrupole_coupling_size_MHz": 0.263, "highest_NQR_line_MHz": 0.205}, "H7": {"Vzz_1e21_V_per_m2": 2.64, "asymmetry": 0.04, "isotope": "2H", "quadrupole_coupling_size_MHz": 0.182, "highest_NQR_line_MHz": 0.139}, "H8": {"Vzz_1e21_V_per_m2": 4.15, "asymmetry": 0.09, "isotope": "2H", "quadrupole_coupling_size_MHz": 0.287, "highest_NQR_line_MHz": 0.222}, "H9": {"Vzz_1e21_V_per_m2": 3.55, "asymmetry": 0.11, "isotope": "2H", "quadrupole_coupling_size_MHz": 0.245, "highest_NQR_line_MHz": 0.191}, "H10": {"Vzz_1e21_V_per_m2": 3.23, "asymmetry": 0.11, "isotope": "2H", "quadrupole_coupling_size_MHz": 0.223, "highest_NQR_line_MHz": 0.173}, "H11": {"Vzz_1e21_V_per_m2": 3.85, "asymmetry": 0.07, "isotope": "2H", "quadrupole_coupling_size_MHz": 0.266, "highest_NQR_line_MHz": 0.205}, "H12": {"Vzz_1e21_V_per_m2": 2.69, "asymmetry": 0.04, "isotope": "2H", "quadrupole_coupling_size_MHz": 0.186, "highest_NQR_line_MHz": 0.141}, "H13": {"Vzz_1e21_V_per_m2": 2.71, "asymmetry": 0.07, "isotope": "2H", "quadrupole_coupling_size_MHz": 0.187, "highest_NQR_line_MHz": 0.144}, "H14": {"Vzz_1e21_V_per_m2": 2.72, "asymmetry": 0.07, "isotope": "2H", "quadrupole_coupling_size_MHz": 0.188, "highest_NQR_line_MHz": 0.144}}}, "structure": {"cell": {"a": 7.923, "b": 9.568, "c": 9.769, "alpha": 94.92, "beta": 90.77, "gamma": 110.62}, "sites": [["Na", "2i", 0.0326, 0.3131, 0.1781], ["Cd", "2i", 0.5017, 0.6816, 0.7356], ["C", "2i", 0.0053, 0.6564, 0.3608], ["C", "2i", 0.0187, 0.2007, 0.578], ["C", "2i", 0.1743, 0.4635, 0.6821], ["C", "2i", 0.2212, 0.9399, 0.5919], ["C", "2i", 0.2293, 0.0213, 0.361], ["C", "2i", 0.3349, 0.1792, 0.849], ["C", "2i", 0.397, 0.2248, -0.0025], ["C", "2i", 0.4418, 0.0979, 0.7688], ["C", "2i", 0.4559, 0.1658, 0.53], ["O", "2i", 0.1498, 0.8527, 0.6761], ["O", "2i", 0.1574, 0.808, 0.0136], ["O", "2i", 0.1573, 0.0016, 0.2447], ["O", "2i", 0.1844, 0.5718, 0.7681], ["O", "2i", 0.219, 0.5502, 0.1043], ["O", "2i", 0.2779, 0.4217, 0.3488], ["O", "2i", 0.3152, 0.4526, 0.6279], ["O", "2i", 0.3389, 0.3174, 0.0639], ["O", "2i", 0.4073, 0.7249, 0.4362], ["O", "2i", 0.4985, 0.8284, 0.9458], ["N", "2i", 0.1517, 0.9222, 0.4585], ["N", "2i", 0.3745, 0.0642, 0.6246], ["N", "2i", 0.3817, 0.1386, 0.4002], ["H", "2i", 0.0732, 0.6137, 0.4364], ["H", "2i", 0.0906, 0.1614, 0.6521], ["H", "2i", 0.0907, 0.676, 0.2727], ["H", "2i", 0.0933, 0.2206, 0.4849], ["H", "2i", 0.1513, 0.8757, 0.0922], ["H", "2i", 0.1855, 0.6223, 0.0566], ["H", "2i", 0.1921, 0.1074, 0.8475], ["H", "2i", 0.2762, 0.5011, 0.0394], ["H", "2i", 0.2853, 0.8395, 0.9937], ["H", "2i", 0.2961, 0.4311, 0.4496], ["H", "2i", 0.3183, 0.5256, 0.3277], ["H", "2i", 0.3423, 0.2803, 0.8013], ["H", "2i", 0.4305, -0.0066, 0.8104], ["H", "2i", 0.4168, 0.8307, 0.2308]], "relaxed_in": "r²SCAN+rVV10", "starting_structure": "a measured one from the Crystallography Open Database"}, "ground_state": {"method": "r²SCAN+rVV10", "program": "dft", "energy_above_hull_meV_per_atom": 99, "magnetic_order": "none"}, "notes_on_the_results": {"notes": ["Where the asymmetry is near 1, Vzz's sign and axis say little.", "The remaining notes are on the crystal's structure and ground state.", "Its volume ends 5% smaller than in the measured structure from which it began."]}, "run_times": {"this_property": ["r²SCAN+rVV10 single point with electric field gradients (76 atoms, 60 k-points): 35 s on 16 vCPUs (AMD EPYC)."]}}